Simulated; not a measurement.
{"formula": "Zr3V3C", "space_group": "Fd-3m", "property": "dilute substitutional solute", "of": {"solute": "Hf"}, "method": {"name": "r²SCAN supercell, relaxed in a fixed cell and corrected for its strain", "program": "dft", "known_error": "In pure non-magnetic metals, plain r²SCAN missed 22 measured heats of solution by 0.13 eV on average and up to 0.5, 32 changes of volume by 0.6 Å³ and up to 3.8, with transition metals' the worst, and 18 bindings with a vacancy by 0.07 eV and up to 0.2, and all three heats at saturation were 0.3 to 0.7 eV too high; no compound was checked; no magnet was checked in this functional."}, "notes": ["One atom of Hf took the place of one of Zr or V or C in an antiferromagnetic supercell of 56 atoms that repeats every 8.7 Å, and the atoms were relaxed in the fixed cell. Each of five unlike sites was calculated.", "An element's sites are numbered in the order in which the structure lists them.", "The remaining notes are on the crystal's structure and ground state.", "r²SCAN can give a metal moments that are too large, or that the real one lacks, and can choose the wrong order."], "caution": "Some of these results are doubtful; see the notes after them.", "structure": {"origin_choice": 2, "cell": {"a": 12.302}, "sites": [["Zr", "48f", 0.4359, 0.125, 0.125], ["V", "16c", 0, 0, 0], ["V", "32e", 0.2012, 0.2012, 0.2012], ["C", "16d", 0.5, 0.5, 0.5]], "relaxed_in": "r²SCAN", "starting_structure": "a calculated one from the Materials Project"}, "values": {"replaces": "Zr", "heat_of_solution_from_its_element_eV": -0.07, "chemical_potential_of_the_replaced_atom_for_that_heat_from_its_element_eV": 0.0, "heat_of_solution_at_saturation_eV": 0.02, "change_of_volume_Å3_per_solute_atom": 0.5}, "ground_state": {"method": "r²SCAN", "program": "dft", "energy_above_hull_meV_per_atom": 87, "magnetic_order": "antiferromagnetic"}, "notes_on_the_results": {"notes": ["Those differ slightly, which adds to the error of any difference between the runs, and can by itself fail a check.", "Its heat of solution on Zr is −0.07 eV, counted from hcp Hf (space group P6_3/mmc), so dissolving it gives off heat. By these energies the host lies above a mixture of other phases, and so can't grow in equilibrium. The conditions that those would set stand in for its growth, with a chemical potential, counted from the element at 0 K, of 0.00 eV for Zr. The heat would be −0.06 eV on Zr, 0.38 eV on V2, 0.44 eV on V1 and 2.75 eV on C. At saturation the heat on Zr is 0.02 eV, with chemical potentials, counted from the elements at 0 K, of −0.09 eV for Hf and 0.00 eV for Zr, in equilibrium with elemental Zr and solid HfZr₂ from OQMD. That heat depends on how stable solid HfZr₂ really is, for which only a predicted structure was used. With little or no cost even then, it may dissolve far beyond the dilute limit, or form a compound that isn't listed. The host lies 87 meV per atom above its competing phases of other formulas, and is taken as level with them for the chemical potentials, which is a convention: setting them by the host and some of those phases could move a heat by many times that much.", "With the Hf on Zr, relaxing moves the nearest atoms: 2 C by 0.02 Å inwards. The Hf stays on the site, and as nearest neighbours has 2 C at 2.29 Å. By the cell's stress and the host's bulk modulus, each atom of Hf would swell the crystal by 0.5 Å³, or 3% of a mean atom's volume. The Hf has next to no moment.", "On Zr the Hf would change the volume by −0.3 Å³, and has 2 C at 2.28 Å. On V2 it would change the volume by +8.6 Å³, and has 6 V at 2.70 to 2.78 Å and 6 Zr at 3.05 to 3.24 Å. On V1 it would change the volume by +9.2 Å³, and has 6 V at 2.76 Å and 6 Zr at 3.20 Å.", "With the Hf on C, a check fails. It changes the moments of atoms over 5.1 Å away by up to 0.6 μB, so the supercell has left the crystal's magnetic state. That bears only on a much dearer site's figure.", "No site between the atoms was calculated. Each cell was relaxed again after the Hf had been pushed 0.3 Å off its place, so that no symmetry could hold it. That lowered the cell's energy by 0.89 eV for the lone Hf on C, and the results above are for that form. A lower form may still have been missed. Zero-point motion and the entropy of vibrations are left out.", "The remaining notes are on the crystal's structure and ground state.", "In its magnetic order, a distortion strains the crystal by up to 0.7% and shifts atoms by up to 0.01 Å, which is averaged out in the structure that is given."]}, "run_times": {"this_property": ["Choice of a supercell: 2 s on 16 vCPUs (Intel Xeon).", "r²SCAN single point (28 atoms, 300 k-points, spin-polarised): 3.0 min on 16 vCPUs (AMD EPYC).", "r²SCAN single point, 10 runs (spin-polarised): from 76 s (28 atoms, 300 k-points) to 13 min (56 atoms, 150 k-points) on 16 vCPUs (AMD EPYC), summing to 71 min.", "r²SCAN relaxation in a fixed cell, 15 runs (56 atoms, 3×3×3 k-mesh, spin-polarised): from 94 s (4 steps) to 7.6 min (9 steps) on 16 vCPUs (AMD EPYC), summing to 60 min.", "r²SCAN relaxation in a fixed cell (56 atoms, 3×3×3 k-mesh, spin-polarised, 8 steps): 26 min on 16 vCPUs (AMD EPYC).", "Together these used 43 vCPU-hours.", "Its runs, timed or not, include those on the perfect crystal, but not any shared ones behind its elements' energies and its competing phases."]}}